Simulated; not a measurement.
{"series": "The Σ99 (557)[1-10] symmetric tilt boundary in fcc crystals", "what_changes": "the crystal", "about": "These values are gathered from the members' own records, and the series may have further members that aren't given here. A pair of members is compared in the methods that have both. The methods disagree on it if two put it in opposite orders, each by more than any stated margin, and it's otherwise too close to tell if one is within that margin. Signs are counted likewise. A percentage is null where the mean size is within the margin. Agreement between methods doesn't show that they're right.", "quantities": [{"quantity": "the boundary's energy, in J/m²", "methods_and_checks": [{"for": ["Al", "Au", "Cu", "Ir", "Rh"], "about": "DFT at 0 K in the DFT code, on the lowest form that a search with potentials found, but for any that was set aside. r²SCAN relaxed it, and PBEsol and RPBE are single points, scaled to their own bulk volumes. The parted faces keep the boundary's repeat, with no larger reconstruction, and may keep part of the boundary. This sort missed its lab check, of clean boundaries in metals. The median of three of our higher-energy boundaries stood for a polycrystal. The energies were measured hot, and ours are at 0 K. Works of separation are unchecked."}, {"for": ["Co", "Ni", "Pd", "Pt"], "about": "DFT at 0 K in the DFT code, on the lowest form that a search with potentials found, but for any that was set aside. The parted faces keep the boundary's repeat, with no larger reconstruction, and may keep part of the boundary. This sort missed its lab check, of clean boundaries in metals. The median of three of our higher-energy boundaries stood for a polycrystal. The energies were measured hot, and ours are at 0 K. Works of separation are unchecked."}], "members": [{"member": "Al", "r²SCAN": 0.527, "PBEsol": 0.446, "RPBE": 0.397}, {"member": "Au", "note": "Few or none of the search's random starts led straight to this form, so a lower one may well exist. A lower candidate was set aside, since its grains had distorted to their middles or its relaxation hadn't ended. With all its atoms free, the cleaved cell's thin grains or its second boundary changed, and r²SCAN's work of separation was 1.52 J/m². So the half of it around that boundary was held, which can leave the work a few per cent high. The grains are distorted even in their middles (an atom's neighbours lie up to 0.21 Å from their places), so the two boundaries interact. ", "r²SCAN": 0.279, "PBEsol": 0.378, "RPBE": 0.231}, {"member": "Co"}, {"member": "Cu", "note": "Few or none of the search's random starts led straight to this form, so a lower one may well exist. With all its atoms free, the cleaved cell's thin grains or its second boundary changed, and r²SCAN's work of separation was 2.94 J/m². So the half of it around that boundary was held, which can leave the work a few per cent high. The grains are distorted even in their middles (an atom's neighbours lie up to 0.23 Å from their places), so the two boundaries interact. ", "r²SCAN": 0.643, "PBEsol": 0.66, "RPBE": 0.524}, {"member": "Ir", "note": "Few or none of the search's random starts led straight to this form, so a lower one may well exist.", "r²SCAN": 1.514, "PBEsol": 1.604, "RPBE": 1.366}, {"member": "Ni"}, {"member": "Pd"}, {"member": "Pt"}, {"member": "Rh", "r²SCAN": 1.218, "PBEsol": 1.324, "RPBE": 1.086}]}, {"quantity": "the work of separation, in J/m²", "methods_and_checks": [{"for": ["Al", "Au", "Cu", "Ir", "Rh"], "about": "DFT at 0 K in the DFT code, on the lowest form that a search with potentials found, but for any that was set aside. r²SCAN relaxed it, and PBEsol and RPBE are single points, scaled to their own bulk volumes. The parted faces keep the boundary's repeat, with no larger reconstruction, and may keep part of the boundary. This sort missed its lab check, of clean boundaries in metals. The median of three of our higher-energy boundaries stood for a polycrystal. The energies were measured hot, and ours are at 0 K. Works of separation are unchecked."}, {"for": ["Co", "Ni", "Pd", "Pt"], "about": "DFT at 0 K in the DFT code, on the lowest form that a search with potentials found, but for any that was set aside. The parted faces keep the boundary's repeat, with no larger reconstruction, and may keep part of the boundary. This sort missed its lab check, of clean boundaries in metals. The median of three of our higher-energy boundaries stood for a polycrystal. The energies were measured hot, and ours are at 0 K. Works of separation are unchecked."}], "members": [{"member": "Al", "r²SCAN": 1.52, "PBEsol": 1.67, "RPBE": 1.24}, {"member": "Au", "note": "Few or none of the search's random starts led straight to this form, so a lower one may well exist. A lower candidate was set aside, since its grains had distorted to their middles or its relaxation hadn't ended. With all its atoms free, the cleaved cell's thin grains or its second boundary changed, and r²SCAN's work of separation was 1.52 J/m². So the half of it around that boundary was held, which can leave the work a few per cent high. The grains are distorted even in their middles (an atom's neighbours lie up to 0.21 Å from their places), so the two boundaries interact. ", "r²SCAN": 1.59, "PBEsol": 1.79, "RPBE": 0.9}, {"member": "Co"}, {"member": "Cu", "note": "Few or none of the search's random starts led straight to this form, so a lower one may well exist. With all its atoms free, the cleaved cell's thin grains or its second boundary changed, and r²SCAN's work of separation was 2.94 J/m². So the half of it around that boundary was held, which can leave the work a few per cent high. The grains are distorted even in their middles (an atom's neighbours lie up to 0.23 Å from their places), so the two boundaries interact. ", "r²SCAN": 3.03, "PBEsol": 3.19, "RPBE": 2.14}, {"member": "Ir", "note": "Few or none of the search's random starts led straight to this form, so a lower one may well exist.", "r²SCAN": 4.07, "PBEsol": 4.32, "RPBE": 3.26}, {"member": "Ni"}, {"member": "Pd"}, {"member": "Pt"}, {"member": "Rh", "r²SCAN": 3.72, "PBEsol": 4.02, "RPBE": 2.9}]}, {"quantity": "the excess volume, in Å³/Å²", "methods_and_checks": [{"for": ["Al", "Au", "Cu", "Ir", "Rh"], "about": "DFT at 0 K in the DFT code, on the lowest form that a search with potentials found, but for any that was set aside. r²SCAN relaxed it, and PBEsol and RPBE are single points, scaled to their own bulk volumes. The parted faces keep the boundary's repeat, with no larger reconstruction, and may keep part of the boundary. This sort missed its lab check, of clean boundaries in metals. The median of three of our higher-energy boundaries stood for a polycrystal. The energies were measured hot, and ours are at 0 K. Works of separation are unchecked."}, {"for": ["Co", "Ni", "Pd", "Pt"], "about": "DFT at 0 K in the DFT code, on the lowest form that a search with potentials found, but for any that was set aside. The parted faces keep the boundary's repeat, with no larger reconstruction, and may keep part of the boundary. This sort missed its lab check, of clean boundaries in metals. The median of three of our higher-energy boundaries stood for a polycrystal. The energies were measured hot, and ours are at 0 K. Works of separation are unchecked."}], "members": [{"member": "Al", "r²SCAN": 0.33}, {"member": "Au", "note": "Few or none of the search's random starts led straight to this form, so a lower one may well exist. A lower candidate was set aside, since its grains had distorted to their middles or its relaxation hadn't ended. With all its atoms free, the cleaved cell's thin grains or its second boundary changed, and r²SCAN's work of separation was 1.52 J/m². So the half of it around that boundary was held, which can leave the work a few per cent high. The grains are distorted even in their middles (an atom's neighbours lie up to 0.21 Å from their places), so the two boundaries interact. ", "r²SCAN": 0.28}, {"member": "Co"}, {"member": "Cu", "note": "Few or none of the search's random starts led straight to this form, so a lower one may well exist. With all its atoms free, the cleaved cell's thin grains or its second boundary changed, and r²SCAN's work of separation was 2.94 J/m². So the half of it around that boundary was held, which can leave the work a few per cent high. The grains are distorted even in their middles (an atom's neighbours lie up to 0.23 Å from their places), so the two boundaries interact. ", "r²SCAN": 0.03}, {"member": "Ir", "note": "Few or none of the search's random starts led straight to this form, so a lower one may well exist.", "r²SCAN": 0.25}, {"member": "Ni"}, {"member": "Pd"}, {"member": "Pt"}, {"member": "Rh", "r²SCAN": 0.19}]}]}